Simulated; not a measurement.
{"formula": "Ca2YPtO6", "space_group": "P2_1/c", "property": "plasma frequency and Fermi velocity", "method": {"name": "r²SCAN", "program": "The DFT code and BoltzTraP2 26.3.1", "known_error": "In our tests on 28 metals, its plasma frequencies missed the measured ones by 13% in the median and were mostly too high, most of all in the magnets Fe and FeSn, at 1.7 and 2.6 times the measured."}, "notes": ["BoltzTraP2 interpolated the bands from 1640 irreducible k-points. The sums over the Fermi surface are at 300 K, without spin–orbit coupling. The plasma frequency is Drude's, unscreened. All electrons are taken to have one mean free path λ, which isn't calculated. Correlations that make electrons heavier are left out.", "These are the figures of the magnetic order that is given, and can change much with that order.", "The remaining notes are on the crystal's structure and ground state.", "Without a U, r²SCAN can turn an insulating oxide or halide with moments into a metal.", "The magnetic orders were compared without spin–orbit coupling, which is strong on Pt, and can change which is lowest.", "r²SCAN can give a metal moments that are too large, or that the real one lacks, and can choose the wrong order."], "caution": "The crystal's structure or ground state is in some doubt; see the notes after the results.", "values": {"plasma_frequency_eV": 0.96, "rms_fermi_velocity_1e5_m_per_s": 0.99, "resistivity_times_mean_free_path_1e-16_ohm_m2": 60.3, "lowest_plasma_frequency_eV": 0.84, "highest_plasma_frequency_eV": 1.04, "resistivity_times_mean_free_path_along_best_axis_1e-16_ohm_m2": 52.4, "resistivity_times_mean_free_path_along_worst_axis_1e-16_ohm_m2": 73.6, "spin_polarisation_of_current_percent": -100}, "structure": {"cell": {"a": 5.567, "b": 5.779, "c": 9.673, "beta": 124.43}, "sites": [["Ca", "4e", 0.2682, 0.0579, 0.75], ["Y", "2a", 0, 0, 0], ["Pt", "2d", 0.5, 0, 0.5], ["O", "4e", 0.1556, 0.0437, 0.267], ["O", "4e", 0.2708, 0.6891, 0.0574], ["O", "4e", 0.382, 0.2156, 0.0616]], "relaxed_in": "r²SCAN", "starting_structure": "a calculated one from the Alexandria database"}, "ground_state": {"method": "r²SCAN", "program": "dft", "energy_above_hull_meV_per_atom": 54, "magnetic_order": "ferromagnetic"}, "notes_on_the_results": {"notes": ["The plasma frequency is 1.04 eV along b, 0.98 at 8° from [10−1] and 0.84 at 27° from [101], with a root mean square of 0.96.", "The resistivity times λ is 52.4 × 10⁻¹⁶ Ω m² along b, 58.5 at 16° from a and 73.6 at 16° from the normal to the ab plane, with a harmonic mean of 60.3.", "The mean plasma frequency is 0.03 eV for the majority spin and 0.96 eV for the minority spin, which add in squares. In these sums the two spins have 0.00 and 0.46 states per eV and atom. With one relaxation time, the current's spin polarisation is 100%, in favour of the minority spin.", "The remaining notes are on the crystal's structure and ground state.", "Spin–orbit coupling takes the ground state's density of states at the Fermi level from 0.44 to 0.61 per eV per atom. So large a change may come from a sharp peak, and is then unreliable.", "Spin–orbit coupling takes the ground state's largest spin moment from 0.33 to 0.14 μB."]}, "run_times": {"this_property": ["r²SCAN single point with band energies, 9 runs (20 atoms, 576 k-points, spin-polarised): from 63 s (bands at 88 k-points) to 2.2 min (bands at 547 k-points) on 16 vCPUs (AMD EPYC), summing to 15 min.", "BoltzTraP2, band interpolation and Boltzmann transport, 4 runs (20 atoms): from 4 s (10 bands, 88 irreducible k-points) to 13 s (11 bands, 1,640 irreducible k-points) on 4 vCPUs (AMD EPYC), summing to 26 s.", "Together these used 4.0 vCPU-hours."]}}